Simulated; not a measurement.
{"formula": "Al2GeO5", "space_group": "P-1", "property": "point defect", "of": {"defect": "interstitial H"}, "method": {"name": "DD-RSH-CAM supercell at one k-point, with the atoms held where r²SCAN left them after a search in PBEsol, and corrected for its size", "program": "VASP 6.6.1, with our DFT code for the band gap and the permittivities, and pydefect 0.10.1 for the correction", "known_error": "Hydrogen's levels were 0.13 eV from measured ones on average in eight semiconductors, though in wide gaps it came out deep where a shallow state is also seen."}, "notes": ["Charges from +1 to −1 were calculated, in a supercell of 96 atoms whose images lie 9.8 Å apart. There, at one mean-value k-point, away from Γ, VASP relaxed eleven defect structures with PBEsol, and then, with r²SCAN, the best at each charge that the defect held. A relaxation stops, often at its first step in the second functional, once it is predicted to gain under 4 meV more in the first or 8 meV in the second, and that gain is counted. One that runs out of steps may have up to 50 meV left. The size correction (after Kumagai and Oba) uses a static permittivity of 8.0 to 9.1 by axis.", "VASP then ran DD-RSH-CAM on four of the defect's structures and on the perfect cell, with the atoms held. Those are the states that were stable in r²SCAN or might become so, and the hybrid hasn't tested any other charge. The valence-band top is the perfect cell's highest level, moved by r²SCAN's step from its k-point to the true top, and the gap of 8.1 eV is DD-RSH-CAM's by our DFT code. DD-RSH-CAM's share of exact exchange falls from 100% at short range to 32% at long range, which is the inverse of the crystal's electronic permittivity, and is half way between at 0.3 Å.", "Only its likeliest places were calculated, so a lower one may have been missed. Only the nearest neighbours are listed, so longer bonds may be left out.", "In our tests on nine oxides of Zn, Cd or main-group metals, DD-RSH-CAM's gap was always wider than the measured one, by 0.7 eV on average. So this gap may be too wide, and levels may lie nearer one edge or both than is given.", "The remaining notes are on the crystal's structure and ground state.", "The gap in r²SCAN is typically 20 to 30% too narrow, by our tests."], "values": {"host_band_gap_eV": 8.12, "stable_charges": [1, -1], "transition_levels": [{"charges": "+1/-1", "above_valence_band_eV": 6.0, "below_conduction_band_eV": 2.12}]}, "structure": {"cell": {"a": 5.641, "b": 7.262, "c": 8.03, "alpha": 73.91, "beta": 89.86, "gamma": 78.86}, "sites": [["Al", "2i", 0.0446, 0.3177, 0.2971], ["Al", "2i", 0.1409, 0.9025, 0.3898], ["Al", "2i", 0.3392, 0.1078, 0.0885], ["Al", "2i", 0.4484, 0.7083, 0.6974], ["Ge", "2i", 0.2059, 0.7015, 0.066], ["Ge", "2i", 0.309, 0.2944, 0.6679], ["O", "2i", 0.048, 0.2918, 0.0597], ["O", "2i", 0.0583, 0.2833, 0.5475], ["O", "2i", 0.1367, 0.8826, 0.631], ["O", "2i", 0.1639, 0.8989, 0.159], ["O", "2i", 0.2519, 0.5117, 0.7326], ["O", "2i", 0.258, 0.4882, 0.2438], ["O", "2i", 0.3215, 0.1185, 0.3183], ["O", "2i", 0.3732, 0.1029, 0.8625], ["O", "2i", 0.4425, 0.7256, 0.4607], ["O", "2i", 0.4465, 0.7171, 0.9284]], "relaxed_in": "r²SCAN", "starting_structure": "a guess, made by putting other elements into another crystal's structure, and relaxing or resizing it with learned potentials"}, "ground_state": {"method": "r²SCAN", "program": "our DFT code", "energy_above_hull_meV_per_atom": 0, "magnetic_order": "none"}, "notes_on_the_results": {"notes": ["As the Fermi level rises through the gap, the defect's charge goes from +1 to −1. (+1/−1) lies 6.00 eV above the valence-band top and 2.12 eV below the conduction-band bottom. It takes more than one electron at once (negative U), and there the charge 0 lies 1.03 eV higher.", "Counting from the valence-band top, the study from r²SCAN's energies, in HSE06's gap of 6.0 eV, has (+1/−1) at 4.47 eV. That puts (+1/−1) 1.56 eV below HSE06's conduction-band bottom.", "At a charge of +1, it has 1 O at 1.00 Å. At a charge of −1, it has 2 Ge at 1.64 Å."]}, "run_times": {"this_property": ["Our DFT code, r²SCAN DFPT permittivity and Born charges with their ground state (32 atoms, 36 k-points, further k-points of its own for the field's response): 37 s on 16 vCPUs (AMD EPYC).", "Our DFT code, RPA@r²SCAN dielectric matrix at one q-point with its ground state (32 atoms, 2 k-points, 1,292 empty bands, 150 eV screening cutoff): 30 s on 16 vCPUs (Intel Xeon).", "Our DFT code, DD-RSH-CAM single point (32 atoms, 18 k-points): 1.8 min on 16 vCPUs (Intel Xeon).", "Our DFT code, DD-RSH-CAM's screened stand-in single point with band energies (32 atoms, 18 k-points, bands at 1 k-point): 3.3 min on 16 vCPUs (Intel Xeon).", "Our DFT code, r²SCAN single point (32 atoms, 36 k-points): 13 s on 16 vCPUs (Intel Xeon).", "Our DFT code, HSE06 single point with band energies (32 atoms, 18 k-points, bands at 1 k-point): 76 s on 16 vCPUs (Intel Xeon).", "Our DFT code, r²SCAN single point with band energies (32 atoms, 60 k-points, bands at 4 k-points): 10 s on 16 vCPUs (Intel Xeon).", "Our DFT code, r²SCAN DFPT Γ-point phonons, permittivity and Born charges with their ground state (32 atoms, 36 k-points, further k-points of its own for the field's response): 1.8 min on 16 vCPUs (AMD EPYC).", "pydefect, finite-size charge corrections, 18 runs: 2 to 3 s each on 4 vCPUs, summing to 37 s.", "Its runs, timed or not, include those on the perfect crystal, and the semilocal search for the defect's structures."]}}